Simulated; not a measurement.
{"film": "amorphous In–Ga–Zn oxide (In:Ga:Zn = 3:1:2)", "defect": "one H in an oxygen vacancy", "method": "Plane-wave PAW DFT in VASP 6.6.1, with the potentials In_d, Ga_d_GW, Zn, O and H, at 450 eV, in a periodic amorphous cell of about 72 metal atoms, made self-consistent at the one k-point (¼, ¼, ¼). Each run begins with a rough one in PBEsol, which in a charged cell gives a BRMIX warning, as it starts from neutral atoms. Every run is a single point at a structure that r²SCAN relaxed in our DFT code, in a cell that a learned potential had quenched. A defect's structure is a minimum from a search about one site. It needn't be the lowest there, nor its charge the stable one. The cell has one defect for about 100 O, and a uniform background cancels any charge. Its O are matched to the perfect film's by the least movement, which also names any vacant site, and a distance from the defect is from the nearest of that site and its H. r²SCAN and LAK are meta-GGAs, and HSE06 is a screened hybrid. A quadrupole coupling, as NMR sees it, is C_Q = eQV_zz/h, where V_zz is the largest principal value in size of the electric field gradient at the nucleus, with the atoms at rest and no spin. η is that tensor's asymmetry, from 0 to 1, and near 1 the sign of C_Q means little. Q is 2.85783 for ²H, −25.58 for ¹⁷O, 772 for ¹¹⁵In, 107 for ⁷¹Ga and 122 for ⁶⁷Zn, in mb (Pyykkö, Mol. Phys. 116, 1328, 2018), the last good to 8%. The cores are frozen, so their polarisation is left out. The atoms described are any H, any hydroxyl's O, the nearest metal to any H on metal and, where electrons are trapped, the nearby metal or pair of metals whose spheres gain most s electrons in r²SCAN. Beside an H, those must also match the metals that hold the electrons in our DFT code. If that leaves no O or no metal, the most changed one is added, which is that within 4 Å whose 1s level the defect moves most, up or down. In, Ga and Zn count as bonded to O within 2.65, 2.35 and 2.5 Å, and to H within 2.45, 2.2 and 2.25, and H to O within 1.3.", "film's_making": "The film is modelled by 7 cubic, periodic and stoichiometric cells of 168 atoms, with no surface and no hydrogen of their own. A learned potential cooled each from a melt, at 10 K/ps from 1,900 to 700 K, at no pressure. 1 more of this film's cells was dropped for beginning to crystallise. r²SCAN relaxed the cells to zero pressure, though a cube keeps a shear stress of about 1 GPa, and aged them: it put a vacancy (neutral, and +2) or a proton at each O, or a hydride beside each metal atom, relaxed, undid that and relaxed again, and kept any form that was over 0.04 eV lower with no O–O or metal–metal bond. A wider search can still find lower ones. A sputtered or ALD film isn't made so, and its structure may differ.", "known_errors": "Against PySCF's r²SCAN with all electrons in 11 small molecules, the gradients at In, Ga and Zn were on average 10 to 12% too small with the usual potentials, and 2 to 4% with semicore ones, which free the next s and p shells. With either they were about 4% too small at O, and 3% too large at H. In four cells of amorphous InGaZnO₄, semicore potentials raised In's by 10%, Ga's by 9% and Zn's by 4%. No value here is corrected for that. In five defects' cells with the usual potentials, a cutoff of 600 eV or four k-points moved an element's in r²SCAN by under 1% on average. No larger cell was tried, and no second code has repeated a film.", "lab_check": "Against seven measured couplings of Zn, Ga and O in crystalline oxides and hydroxides, r²SCAN's median miss was 20%, which misses our bar of 15%, LAK's 20% and HSE06's 18%. r²SCAN's were 20 to 26% too small at three Ga, 43% at the one Zn, and up to 17% too large at three O. With semicore potentials, which we tried afterwards, its median miss was 18%. We found none at In or H, or in a film.", "series": "Quadrupole couplings: single H atoms in oxygen vacancies in amorphous In–Ga–Zn oxide (In:Ga:Zn = 3:1:2)", "cell": {"name": "cell 2, site 148", "atoms_with_no_defect": "In36 Ga12 Zn24 O96", "side_Å": 12.87, "film's_density_g/cm³": 6.19}, "charge": "−1", "hydrogen_is": "H on metal", "metals_about_the_vacant_site_in_the_perfect_film": "In2GaZn", "atoms_within_4_Å_of_the_defect_or_described_below,_by_their_numbers_in_this_cell,_xyz_in_Å": "the vacant site: 0.22 -0.81 -0.19; H 167: 0.00 0.00 0.00; Zn 61: 1.54 0.57 -0.32; In 19: -1.45 0.01 1.09; Ga 37: 0.95 -2.47 0.19; In 11: -1.01 -1.96 -1.39; O 144: 2.51 -1.55 -0.22; O 159: 0.46 2.11 -1.22; O 110: -0.10 0.06 2.73; O 120: -2.74 -0.60 -0.70; O 163: -1.75 -2.25 1.40; O 119: 1.03 -2.49 2.08; O 160: 2.55 0.68 1.40; O 107: -2.03 2.12 0.67; O 166: -0.91 -0.32 -3.01; O 161: 2.30 0.55 -2.14; Zn 69: -1.36 2.73 -1.10; In 7: 0.54 1.37 -3.21; O 165: 1.53 -4.07 -0.59; In 15: 1.91 -0.65 3.06; Ga 43: -0.74 -2.70 2.84; O 104: -3.39 -0.09 2.00", "about_this_form": ["A wider search in r²SCAN has since found a lower form at this site and charge.", "Its H is bonded as at charge +1, and metals nearby trap the two further electrons. Except in Ga-rich films with no In, such forms nearly always lie over their site's form at +1 in HSE06, even with the Fermi level at the conduction edge."], "nuclei": [{"nucleus": "²H of atom 167", "is": "an H on metal", "neighbours_(and_how_many_O_each_metal_has)": "Zn at 1.67 Å (4 O), In at 1.81 Å (5 O); nearest O at 2.48 and 2.73 Å", "C_Q_MHz": {"r²SCAN": 0.083, "LAK": 0.086, "HSE06": 0.086}, "η": {"r²SCAN": 0.14, "LAK": 0.14, "HSE06": 0.15}}, {"nucleus": "¹⁷O of atom 165", "is": "the most changed O within 4 Å", "neighbours_(and_how_many_O_each_metal_has)": "Ga at 1.87 Å (3 O), In at 2.06 Å (5 O), In at 2.15 Å (6 O)", "from_the_defect_Å": 3.54, "in_the_perfect_film": "Ga at 1.85 Å (4 O), In at 2.12 Å (5 O), In at 2.45 Å (6 O)", "moved_from_there_Å": 0.87, "in_the_perfect_film_in_r²SCAN": {"C_Q_MHz": -3.13, "η": 0.58}, "C_Q_MHz": {"r²SCAN": 5.36, "LAK": 5.01, "HSE06": 5.63}, "η": {"r²SCAN": 0.37, "LAK": 0.37, "HSE06": 0.4}}, {"nucleus": "⁶⁷Zn of atom 61", "is": "the nearest metal to an H on metal", "neighbours": "O at 1.98, 2.00, 2.09 and 2.33 Å; H at 1.67 Å; nearest metal Ga at 2.99 Å", "from_the_defect_Å": 1.67, "in_the_perfect_film": "O at 1.98, 1.98, 2.01 and 2.01 Å; nearest metal Ga at 2.93 Å", "moved_from_there_Å": 0.08, "in_the_perfect_film_in_r²SCAN": {"C_Q_MHz": -15.5, "η": 0.16}, "C_Q_MHz": {"r²SCAN": 20.1, "LAK": 20.6, "HSE06": 20.5}, "η": {"r²SCAN": 0.61, "LAK": 0.59, "HSE06": 0.62}}, {"nucleus": "¹¹⁵In of atom 11", "is": "a metal with a share of the trapped electrons", "neighbours": "O at 2.22, 2.30, 2.31 and 2.42 Å; nearest metal Ga at 2.57 Å", "from_the_defect_Å": 2.07, "in_the_perfect_film": "O at 2.10, 2.13, 2.26, 2.27, 2.38 and 2.45 Å; nearest metal Ga at 2.90 Å", "moved_from_there_Å": 0.14, "s_electrons_gained_in_r²SCAN": 0.21, "in_the_perfect_film_in_r²SCAN": {"C_Q_MHz": -245, "η": 0.37}, "C_Q_MHz": {"r²SCAN": -296, "LAK": -311, "HSE06": -314}, "η": {"r²SCAN": 0.38, "LAK": 0.35, "HSE06": 0.37}}, {"nucleus": "⁷¹Ga of atom 37", "is": "a metal with a share of the trapped electrons", "neighbours": "O at 1.86, 1.87 and 1.90 Å; nearest metal In at 2.57 Å", "from_the_defect_Å": 1.85, "in_the_perfect_film": "O at 1.82, 1.83, 1.85 and 1.88 Å; nearest metal Zn at 2.95 Å", "moved_from_there_Å": 0.54, "s_electrons_gained_in_r²SCAN": 0.07, "in_the_perfect_film_in_r²SCAN": {"C_Q_MHz": 12.7, "η": 0.67}, "C_Q_MHz": {"r²SCAN": -12.9, "LAK": -14.5, "HSE06": -13.2}, "η": {"r²SCAN": 0.78, "LAK": 0.69, "HSE06": 0.77}}], "other_atoms_within_4_Å": {"columns": "the atom (and its neighbours), its distance from the defect in Å, C_Q in MHz in the perfect film in r²SCAN, the same here in r²SCAN, LAK and HSE06, and η here in r²SCAN", "rows": ["In 19 (5 O and 1 H, was 6 O) 1.81 115 -201 -201 -207 0.79", "O 144 (In2GaZn, was In2Ga) 2.41 4.61 3.89 3.58 4.12 0.60", "O 159 (In2Zn2) 2.48 -2.12 -2.51 -2.43 -2.59 0.52", "O 110 (In3) 2.73 5.02 4.94 4.54 5.21 0.56", "O 120 (In3Ga) 2.89 3.41 3.78 3.57 3.95 0.25", "O 163 (InGaZn) 2.91 3.96 4.48 4.28 4.68 0.10", "O 119 (InGa2Zn) 2.94 -2.98 -2.38 -2.28 -2.45 0.90", "O 160 (In3Zn) 2.99 2.34 2.02 1.90 2.10 0.46", "O 107 (In2Zn2) 3.01 2.52 2.24 2.12 2.34 0.39", "O 166 (In3Ga) 3.08 -3.25 3.18 3.05 3.29 0.97", "O 161 (InGaZn2) 3.16 -3.10 3.10 2.96 3.19 0.92", "Zn 69 (4 O) 3.25 -19.3 -20.1 -20.4 -20.8 0.85", "In 7 (5 O) 3.53 -246 -267 -265 -283 0.77", "In 15 (6 O) 3.67 101 126 125 133 0.54", "Ga 43 (4 O) 3.70 21.4 23.2 23.3 24.0 0.23", "O 104 (InGaZn2) 3.94 -3.02 -2.93 -2.84 -2.98 0.65"]}, "run_times": ["r²SCAN ground state, with core levels and field gradients, in VASP, 2 runs (168 atoms): 549 to 663 s each on 16 vCPUs (AMD EPYC).", "LAK ground state, with core levels and field gradients, in VASP (168 atoms): 848 s on 16 vCPUs (AMD EPYC).", "HSE06 ground state, with core levels and field gradients, in VASP (168 atoms): 2,737 s on 16 vCPUs (Intel Xeon)."]}